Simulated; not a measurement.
{"series": "A film of polar (Pca2₁) HfO₂, at the polar bulk's lattice, between Pt(111) electrodes", "what_changes": "the film's orientation", "about": "These values are gathered from the members' own records, and the series may have further members that aren't given here. A pair of members is compared in the methods that have both. The methods disagree on it if two put it in opposite orders, each by more than any stated margin, and it's otherwise too close to tell if one is within that margin. Signs are counted likewise. A percentage is null where the mean size is within the margin. Agreement between methods doesn't show that they're right.", "quantities": [{"quantity": "the electron barrier at the top electrode, with the polarisation pointing towards it, with HSE06's band edges, in eV", "methods_and_checks": ["Each is a shorted, periodic stack at 0 K, relaxed in r²SCAN+rVV10 in VASP from one domain, with interfaces that the learned potential PET-MAD proposed. The other methods are single points on that structure. The electrodes are strained onto the film, by amounts and in cells that can differ between members. An alloy is one ordered arrangement. A stack with an electrode of pure Fe, Co or Ni has collinear spin, and any other has no spin, even if it's magnetic. A barrier is the distance from the Fermi level to the film's band edge, extrapolated to its outermost cations along the straight line of the electrostatic potential at its middle's atoms, whose slope is the field. In a polar (001) fluorite that line is fitted with a tail from each face, which falls to 31% a plane, so its field is the one that the middle would have without the faces' distortions. The values with HSE06's edges are r²SCAN+rVV10's, moved by HSE06's shift of the edge in the film's bulk, so for one bulk their changes are r²SCAN+rVV10's own. These ideal interfaces miss our marks against measured ones, which are rough, oxidised and full of defects. Our 52 barriers with HSE06's edges are a mean of 0.6 eV (28%) off, counting three that we couldn't calculate as wholly wrong, and their changes between electrodes 0.47 eV (94%), with 71% of signs right. In GaN the Fermi level always came out too near the valence band, by up to 1.2 eV. In our own tests, HSE06 in the whole stack differed from its edges alone by a mean of 0.15 eV, and by up to 0.7 (25%). An electrode twice as thick moved two stacks' barriers by up to 0.07 eV (3%), and Quantum ESPRESSO matched VASP's PBEsol barriers to a mean of 0.01 eV (under 1%). Faces of nearly the same energy can have very different barriers, and the search can miss a lower one. Between HfO₂, Hf₀.₅Zr₀.₅O₂ and ZrO₂ on one electrode, beyond the usual shift between those films, 30% of the barriers differed by over 0.25 eV (14% of their mean), and the worst by 2.5 eV, which can reverse the change on switching. So such a difference may come from the face that was found, and not from the film or electrode."], "members": [{"member": "(001), 8 cation planes thick", "note": "Its cell has 26 Å², with an electrode strained by up to 6%. It has doubts on a distorted electrode.", "HSE06's edges on r²SCAN+rVV10's line-up": 3.95}, {"member": "(111), 6 cation planes thick", "note": "Its cell has 45 Å², with an electrode strained by up to 4%. It has doubts on a distorted electrode.", "HSE06's edges on r²SCAN+rVV10's line-up": 3.22}]}, {"quantity": "the electron barrier at the top electrode, with the polarisation pointing towards it, in eV", "methods_and_checks": ["Each is a shorted, periodic stack at 0 K, relaxed in r²SCAN+rVV10 in VASP from one domain, with interfaces that the learned potential PET-MAD proposed. The other methods are single points on that structure. The electrodes are strained onto the film, by amounts and in cells that can differ between members. An alloy is one ordered arrangement. A stack with an electrode of pure Fe, Co or Ni has collinear spin, and any other has no spin, even if it's magnetic. A barrier is the distance from the Fermi level to the film's band edge, extrapolated to its outermost cations along the straight line of the electrostatic potential at its middle's atoms, whose slope is the field. In a polar (001) fluorite that line is fitted with a tail from each face, which falls to 31% a plane, so its field is the one that the middle would have without the faces' distortions. These ideal interfaces miss our marks against measured ones, which are rough, oxidised and full of defects. Our 52 barriers with HSE06's edges are a mean of 0.6 eV (28%) off, counting three that we couldn't calculate as wholly wrong, and their changes between electrodes 0.47 eV (94%), with 71% of signs right. In GaN the Fermi level always came out too near the valence band, by up to 1.2 eV. In our own tests, HSE06 in the whole stack differed from its edges alone by a mean of 0.15 eV, and by up to 0.7 (25%). An electrode twice as thick moved two stacks' barriers by up to 0.07 eV (3%), and Quantum ESPRESSO matched VASP's PBEsol barriers to a mean of 0.01 eV (under 1%). Faces of nearly the same energy can have very different barriers, and the search can miss a lower one. Between HfO₂, Hf₀.₅Zr₀.₅O₂ and ZrO₂ on one electrode, beyond the usual shift between those films, 30% of the barriers differed by over 0.25 eV (14% of their mean), and the worst by 2.5 eV, which can reverse the change on switching. So such a difference may come from the face that was found, and not from the film or electrode."], "members": [{"member": "(001), 8 cation planes thick", "note": "Its cell has 26 Å², with an electrode strained by up to 6%. It has doubts on a distorted electrode.", "r²SCAN+rVV10": 3.53, "PBEsol": 3.15, "LDA": 3.07, "RPBE": 3.29, "TASK": 4.16}, {"member": "(111), 6 cation planes thick", "note": "Its cell has 45 Å², with an electrode strained by up to 4%. It has doubts on a distorted electrode.", "r²SCAN+rVV10": 2.8, "PBEsol": 2.47, "LDA": 2.38, "RPBE": 2.6, "TASK": 3.4}], "agreement": {"margin": 0.05, "all methods": {"on_each_member's_sign": {"agree": 2, "disagree": 0}, "on_each_pair's_order": {"agree": 1, "disagree": 0}}, "PBEsol against r²SCAN+rVV10": {"on_each_member's_sign": {"agree": 2, "disagree": 0}, "on_each_pair's_order": {"agree": 1, "disagree": 0}, "mean_difference": -0.355, "mean_absolute_difference_as_percent_of_the_mean_size": 11.2, "mean_absolute_difference_in_changes_between_members_as_percent_of_their_mean_size": 6.8}, "LDA against r²SCAN+rVV10": {"on_each_member's_sign": {"agree": 2, "disagree": 0}, "on_each_pair's_order": {"agree": 1, "disagree": 0}, "mean_difference": -0.44, "mean_absolute_difference_as_percent_of_the_mean_size": 13.9, "mean_absolute_difference_in_changes_between_members_as_percent_of_their_mean_size": 5.5}, "RPBE against r²SCAN+rVV10": {"on_each_member's_sign": {"agree": 2, "disagree": 0}, "on_each_pair's_order": {"agree": 1, "disagree": 0}, "mean_difference": -0.22, "mean_absolute_difference_as_percent_of_the_mean_size": 7.0, "mean_absolute_difference_in_changes_between_members_as_percent_of_their_mean_size": 5.5}, "TASK against r²SCAN+rVV10": {"on_each_member's_sign": {"agree": 2, "disagree": 0}, "on_each_pair's_order": {"agree": 1, "disagree": 0}, "mean_difference": 0.615, "mean_absolute_difference_as_percent_of_the_mean_size": 19.4, "mean_absolute_difference_in_changes_between_members_as_percent_of_their_mean_size": 4.1}}}, {"quantity": "the electron barrier at the top electrode, with the polarisation pointing away from it, with HSE06's band edges, in eV", "methods_and_checks": ["Each is a shorted, periodic stack at 0 K, relaxed in r²SCAN+rVV10 in VASP from one domain, with interfaces that the learned potential PET-MAD proposed. The other methods are single points on that structure. The electrodes are strained onto the film, by amounts and in cells that can differ between members. An alloy is one ordered arrangement. A stack with an electrode of pure Fe, Co or Ni has collinear spin, and any other has no spin, even if it's magnetic. A barrier is the distance from the Fermi level to the film's band edge, extrapolated to its outermost cations along the straight line of the electrostatic potential at its middle's atoms, whose slope is the field. In a polar (001) fluorite that line is fitted with a tail from each face, which falls to 31% a plane, so its field is the one that the middle would have without the faces' distortions. The values with HSE06's edges are r²SCAN+rVV10's, moved by HSE06's shift of the edge in the film's bulk, so for one bulk their changes are r²SCAN+rVV10's own. These ideal interfaces miss our marks against measured ones, which are rough, oxidised and full of defects. Our 52 barriers with HSE06's edges are a mean of 0.6 eV (28%) off, counting three that we couldn't calculate as wholly wrong, and their changes between electrodes 0.47 eV (94%), with 71% of signs right. In GaN the Fermi level always came out too near the valence band, by up to 1.2 eV. In our own tests, HSE06 in the whole stack differed from its edges alone by a mean of 0.15 eV, and by up to 0.7 (25%). An electrode twice as thick moved two stacks' barriers by up to 0.07 eV (3%), and Quantum ESPRESSO matched VASP's PBEsol barriers to a mean of 0.01 eV (under 1%). Faces of nearly the same energy can have very different barriers, and the search can miss a lower one. Between HfO₂, Hf₀.₅Zr₀.₅O₂ and ZrO₂ on one electrode, beyond the usual shift between those films, 30% of the barriers differed by over 0.25 eV (14% of their mean), and the worst by 2.5 eV, which can reverse the change on switching. So such a difference may come from the face that was found, and not from the film or electrode."], "members": [{"member": "(001), 8 cation planes thick", "note": "Its cell has 26 Å², with an electrode strained by up to 6%. It has doubts on a distorted electrode.", "HSE06's edges on r²SCAN+rVV10's line-up": 3.41}, {"member": "(111), 6 cation planes thick", "note": "Its cell has 45 Å², with an electrode strained by up to 4%. It has doubts on a distorted electrode.", "HSE06's edges on r²SCAN+rVV10's line-up": 3.1}]}, {"quantity": "the electron barrier at the top electrode, with the polarisation pointing away from it, in eV", "methods_and_checks": ["Each is a shorted, periodic stack at 0 K, relaxed in r²SCAN+rVV10 in VASP from one domain, with interfaces that the learned potential PET-MAD proposed. The other methods are single points on that structure. The electrodes are strained onto the film, by amounts and in cells that can differ between members. An alloy is one ordered arrangement. A stack with an electrode of pure Fe, Co or Ni has collinear spin, and any other has no spin, even if it's magnetic. A barrier is the distance from the Fermi level to the film's band edge, extrapolated to its outermost cations along the straight line of the electrostatic potential at its middle's atoms, whose slope is the field. In a polar (001) fluorite that line is fitted with a tail from each face, which falls to 31% a plane, so its field is the one that the middle would have without the faces' distortions. These ideal interfaces miss our marks against measured ones, which are rough, oxidised and full of defects. Our 52 barriers with HSE06's edges are a mean of 0.6 eV (28%) off, counting three that we couldn't calculate as wholly wrong, and their changes between electrodes 0.47 eV (94%), with 71% of signs right. In GaN the Fermi level always came out too near the valence band, by up to 1.2 eV. In our own tests, HSE06 in the whole stack differed from its edges alone by a mean of 0.15 eV, and by up to 0.7 (25%). An electrode twice as thick moved two stacks' barriers by up to 0.07 eV (3%), and Quantum ESPRESSO matched VASP's PBEsol barriers to a mean of 0.01 eV (under 1%). Faces of nearly the same energy can have very different barriers, and the search can miss a lower one. Between HfO₂, Hf₀.₅Zr₀.₅O₂ and ZrO₂ on one electrode, beyond the usual shift between those films, 30% of the barriers differed by over 0.25 eV (14% of their mean), and the worst by 2.5 eV, which can reverse the change on switching. So such a difference may come from the face that was found, and not from the film or electrode."], "members": [{"member": "(001), 8 cation planes thick", "note": "Its cell has 26 Å², with an electrode strained by up to 6%. It has doubts on a distorted electrode.", "r²SCAN+rVV10": 2.99, "PBEsol": 2.62, "LDA": 2.55, "RPBE": 2.75, "TASK": 3.59}, {"member": "(111), 6 cation planes thick", "note": "Its cell has 45 Å², with an electrode strained by up to 4%. It has doubts on a distorted electrode.", "r²SCAN+rVV10": 2.68, "PBEsol": 2.37, "LDA": 2.28, "RPBE": 2.49, "TASK": 3.28}], "agreement": {"margin": 0.05, "all methods": {"on_each_member's_sign": {"agree": 2, "disagree": 0}, "on_each_pair's_order": {"agree": 1, "disagree": 0}}, "PBEsol against r²SCAN+rVV10": {"on_each_member's_sign": {"agree": 2, "disagree": 0}, "on_each_pair's_order": {"agree": 1, "disagree": 0}, "mean_difference": -0.34, "mean_absolute_difference_as_percent_of_the_mean_size": 12.0, "mean_absolute_difference_in_changes_between_members_as_percent_of_their_mean_size": 19.4}, "LDA against r²SCAN+rVV10": {"on_each_member's_sign": {"agree": 2, "disagree": 0}, "on_each_pair's_order": {"agree": 1, "disagree": 0}, "mean_difference": -0.42, "mean_absolute_difference_as_percent_of_the_mean_size": 14.8, "mean_absolute_difference_in_changes_between_members_as_percent_of_their_mean_size": 12.9}, "RPBE against r²SCAN+rVV10": {"on_each_member's_sign": {"agree": 2, "disagree": 0}, "on_each_pair's_order": {"agree": 1, "disagree": 0}, "mean_difference": -0.215, "mean_absolute_difference_as_percent_of_the_mean_size": 7.6, "mean_absolute_difference_in_changes_between_members_as_percent_of_their_mean_size": 16.1}, "TASK against r²SCAN+rVV10": {"on_each_member's_sign": {"agree": 2, "disagree": 0}, "on_each_pair's_order": {"agree": 1, "disagree": 0}, "mean_difference": 0.6, "mean_absolute_difference_as_percent_of_the_mean_size": 21.2, "mean_absolute_difference_in_changes_between_members_as_percent_of_their_mean_size": 0.0}}}, {"quantity": "the upward polarisation in the film's middle, as a share of the bulk's at the same strain, after relaxing from the upward state", "methods_and_checks": ["Each is a shorted, periodic stack at 0 K, relaxed in r²SCAN+rVV10 in VASP from one domain, with interfaces that the learned potential PET-MAD proposed. The other methods are single points on that structure. The electrodes are strained onto the film, by amounts and in cells that can differ between members. An alloy is one ordered arrangement. A stack with an electrode of pure Fe, Co or Ni has collinear spin, and any other has no spin, even if it's magnetic. The barriers' changes on switching also miss our mark. Eight are a mean of 0.7 eV (130%) from measured ones, which is worse than guessing no change. SrRuO₃'s screening length on BaTiO₃ is 2.1 and 3.4 times two measured ones. An electrode twice as thick moved two stacks' changes by 0.05 eV (14 and 10%). Faces of nearly the same energy can have very different barriers, and the search can miss a lower one. Between HfO₂, Hf₀.₅Zr₀.₅O₂ and ZrO₂ on one electrode, beyond the usual shift between those films, 30% of the barriers differed by over 0.25 eV (14% of their mean), and the worst by 2.5 eV, which can reverse the change on switching. So such a difference may come from the face that was found, and not from the film or electrode."], "members": [{"member": "(001), 8 cation planes thick", "note": "Its cell has 26 Å², with an electrode strained by up to 6%. It has doubts on a distorted electrode.", "r²SCAN+rVV10": 1.08}, {"member": "(111), 6 cation planes thick", "note": "Its cell has 45 Å², with an electrode strained by up to 4%. It has doubts on a distorted electrode.", "r²SCAN+rVV10": 1.03}]}, {"quantity": "the top electrode's electron barrier with the polarisation pointing away from it, less that with it pointing towards it, in eV", "methods_and_checks": ["Each is a shorted, periodic stack at 0 K, relaxed in r²SCAN+rVV10 in VASP from one domain, with interfaces that the learned potential PET-MAD proposed. The other methods are single points on that structure. The electrodes are strained onto the film, by amounts and in cells that can differ between members. An alloy is one ordered arrangement. A stack with an electrode of pure Fe, Co or Ni has collinear spin, and any other has no spin, even if it's magnetic. A barrier is the distance from the Fermi level to the film's band edge, extrapolated to its outermost cations along the straight line of the electrostatic potential at its middle's atoms, whose slope is the field. In a polar (001) fluorite that line is fitted with a tail from each face, which falls to 31% a plane, so its field is the one that the middle would have without the faces' distortions. A cubic electrode on a perovskite starts from one registry in both polarities, and otherwise each polarity has its own lowest interfaces. A change in their bonding can outweigh the imperfect screening, and reverse the sign. The barriers' changes on switching also miss our mark. Eight are a mean of 0.7 eV (130%) from measured ones, which is worse than guessing no change. SrRuO₃'s screening length on BaTiO₃ is 2.1 and 3.4 times two measured ones. An electrode twice as thick moved two stacks' changes by 0.05 eV (14 and 10%). Faces of nearly the same energy can have very different barriers, and the search can miss a lower one. Between HfO₂, Hf₀.₅Zr₀.₅O₂ and ZrO₂ on one electrode, beyond the usual shift between those films, 30% of the barriers differed by over 0.25 eV (14% of their mean), and the worst by 2.5 eV, which can reverse the change on switching. So such a difference may come from the face that was found, and not from the film or electrode."], "members": [{"member": "(001), 8 cation planes thick", "note": "Its cell has 26 Å², with an electrode strained by up to 6%. It has doubts on a distorted electrode.", "r²SCAN+rVV10": -0.54, "PBEsol": -0.53, "LDA": -0.52, "RPBE": -0.54, "TASK": -0.57}, {"member": "(111), 6 cation planes thick", "note": "Its cell has 45 Å², with an electrode strained by up to 4%. It has doubts on a distorted electrode.", "r²SCAN+rVV10": -0.12, "PBEsol": -0.1, "LDA": -0.1, "RPBE": -0.11, "TASK": -0.12}], "agreement": {"margin": 0.05, "all methods": {"on_each_member's_sign": {"agree": 2, "disagree": 0}, "on_each_pair's_order": {"agree": 1, "disagree": 0}}, "PBEsol against r²SCAN+rVV10": {"on_each_member's_sign": {"agree": 2, "disagree": 0}, "on_each_pair's_order": {"agree": 1, "disagree": 0}, "mean_difference": 0.015, "mean_absolute_difference_as_percent_of_the_mean_size": 4.5, "mean_absolute_difference_in_changes_between_members_as_percent_of_their_mean_size": 2.4}, "LDA against r²SCAN+rVV10": {"on_each_member's_sign": {"agree": 2, "disagree": 0}, "on_each_pair's_order": {"agree": 1, "disagree": 0}, "mean_difference": 0.02, "mean_absolute_difference_as_percent_of_the_mean_size": 6.1, "mean_absolute_difference_in_changes_between_members_as_percent_of_their_mean_size": 0.0}, "RPBE against r²SCAN+rVV10": {"on_each_member's_sign": {"agree": 2, "disagree": 0}, "on_each_pair's_order": {"agree": 1, "disagree": 0}, "mean_difference": 0.005, "mean_absolute_difference_as_percent_of_the_mean_size": 1.5, "mean_absolute_difference_in_changes_between_members_as_percent_of_their_mean_size": 2.4}, "TASK against r²SCAN+rVV10": {"on_each_member's_sign": {"agree": 2, "disagree": 0}, "on_each_pair's_order": {"agree": 1, "disagree": 0}, "mean_difference": -0.015, "mean_absolute_difference_as_percent_of_the_mean_size": 4.5, "mean_absolute_difference_in_changes_between_members_as_percent_of_their_mean_size": 7.1}}}, {"quantity": "the top electrode's effective screening length, in Å", "methods_and_checks": ["Each is a shorted, periodic stack at 0 K, relaxed in r²SCAN+rVV10 in VASP from one domain, with interfaces that the learned potential PET-MAD proposed. The other methods are single points on that structure. The electrodes are strained onto the film, by amounts and in cells that can differ between members. An alloy is one ordered arrangement. A stack with an electrode of pure Fe, Co or Ni has collinear spin, and any other has no spin, even if it's magnetic. A barrier is the distance from the Fermi level to the film's band edge, extrapolated to its outermost cations along the straight line of the electrostatic potential at its middle's atoms, whose slope is the field. In a polar (001) fluorite that line is fitted with a tail from each face, which falls to 31% a plane, so its field is the one that the middle would have without the faces' distortions. The effective screening length is ε₀ times the barrier's change on switching, over the displacement field's. A cubic electrode on a perovskite starts from one registry in both polarities, and otherwise each polarity has its own lowest interfaces. A change in their bonding can outweigh the imperfect screening, and reverse the sign. The barriers' changes on switching also miss our mark. Eight are a mean of 0.7 eV (130%) from measured ones, which is worse than guessing no change. SrRuO₃'s screening length on BaTiO₃ is 2.1 and 3.4 times two measured ones. An electrode twice as thick moved two stacks' changes by 0.05 eV (14 and 10%). Faces of nearly the same energy can have very different barriers, and the search can miss a lower one. Between HfO₂, Hf₀.₅Zr₀.₅O₂ and ZrO₂ on one electrode, beyond the usual shift between those films, 30% of the barriers differed by over 0.25 eV (14% of their mean), and the worst by 2.5 eV, which can reverse the change on switching. So such a difference may come from the face that was found, and not from the film or electrode."], "members": [{"member": "(001), 8 cation planes thick", "note": "Its cell has 26 Å², with an electrode strained by up to 6%. It has doubts on a distorted electrode.", "r²SCAN+rVV10": -0.04}, {"member": "(111), 6 cation planes thick", "note": "Its cell has 45 Å², with an electrode strained by up to 4%. It has doubts on a distorted electrode.", "r²SCAN+rVV10": -0.016}]}, {"quantity": "the field along the polarisation, in MV/cm", "methods_and_checks": ["Each is a shorted, periodic stack at 0 K, relaxed in r²SCAN+rVV10 in VASP from one domain, with interfaces that the learned potential PET-MAD proposed. The other methods are single points on that structure. The electrodes are strained onto the film, by amounts and in cells that can differ between members. An alloy is one ordered arrangement. A stack with an electrode of pure Fe, Co or Ni has collinear spin, and any other has no spin, even if it's magnetic. A barrier is the distance from the Fermi level to the film's band edge, extrapolated to its outermost cations along the straight line of the electrostatic potential at its middle's atoms, whose slope is the field. In a polar (001) fluorite that line is fitted with a tail from each face, which falls to 31% a plane, so its field is the one that the middle would have without the faces' distortions. A cubic electrode on a perovskite starts from one registry in both polarities, and otherwise each polarity has its own lowest interfaces. A change in their bonding can outweigh the imperfect screening, and reverse the sign. The barriers' changes on switching also miss our mark. Eight are a mean of 0.7 eV (130%) from measured ones, which is worse than guessing no change. SrRuO₃'s screening length on BaTiO₃ is 2.1 and 3.4 times two measured ones. An electrode twice as thick moved two stacks' changes by 0.05 eV (14 and 10%). Faces of nearly the same energy can have very different barriers, and the search can miss a lower one. Between HfO₂, Hf₀.₅Zr₀.₅O₂ and ZrO₂ on one electrode, beyond the usual shift between those films, 30% of the barriers differed by over 0.25 eV (14% of their mean), and the worst by 2.5 eV, which can reverse the change on switching. So such a difference may come from the face that was found, and not from the film or electrode."], "members": [{"member": "(001), 8 cation planes thick", "note": "Its cell has 26 Å², with an electrode strained by up to 6%. It has doubts on a distorted electrode.", "r²SCAN+rVV10": 3.1, "PBEsol": 3.05, "LDA": 2.95, "RPBE": 3.08, "TASK": 3.26}, {"member": "(111), 6 cation planes thick", "note": "Its cell has 45 Å², with an electrode strained by up to 4%. It has doubts on a distorted electrode.", "r²SCAN+rVV10": 0.81, "PBEsol": 0.7, "LDA": 0.66, "RPBE": 0.73, "TASK": 0.83}], "agreement": {"margin": 0.3, "all methods": {"on_each_member's_sign": {"agree": 2, "disagree": 0}, "on_each_pair's_order": {"agree": 1, "disagree": 0}}, "PBEsol against r²SCAN+rVV10": {"on_each_member's_sign": {"agree": 2, "disagree": 0}, "on_each_pair's_order": {"agree": 1, "disagree": 0}, "mean_difference": -0.08, "mean_absolute_difference_as_percent_of_the_mean_size": 4.1, "mean_absolute_difference_in_changes_between_members_as_percent_of_their_mean_size": 2.6}, "LDA against r²SCAN+rVV10": {"on_each_member's_sign": {"agree": 2, "disagree": 0}, "on_each_pair's_order": {"agree": 1, "disagree": 0}, "mean_difference": -0.15, "mean_absolute_difference_as_percent_of_the_mean_size": 7.7, "mean_absolute_difference_in_changes_between_members_as_percent_of_their_mean_size": 0.0}, "RPBE against r²SCAN+rVV10": {"on_each_member's_sign": {"agree": 2, "disagree": 0}, "on_each_pair's_order": {"agree": 1, "disagree": 0}, "mean_difference": -0.05, "mean_absolute_difference_as_percent_of_the_mean_size": 2.6, "mean_absolute_difference_in_changes_between_members_as_percent_of_their_mean_size": 2.6}, "TASK against r²SCAN+rVV10": {"on_each_member's_sign": {"agree": 2, "disagree": 0}, "on_each_pair's_order": {"agree": 1, "disagree": 0}, "mean_difference": 0.09, "mean_absolute_difference_as_percent_of_the_mean_size": 4.6, "mean_absolute_difference_in_changes_between_members_as_percent_of_their_mean_size": 6.1}}}]}